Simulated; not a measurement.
{"formula": "BiCrO3", "space_group": "C2/c", "property": "magnetic ground state among collinear orders", "method": {"name": "r²SCAN+U (U = 1 eV on Cr)", "program": "dft", "known_error": "On oxides and halides with a U in our tests, it told rightly whether a magnet has a net moment or is an antiferromagnet in 158 of 184, missed measured ordered moments by 0.3 μB on average, and gave an order to 10 of 11 that really have none. Its competing phases and elements may have used one too. Put on one zero, their energies agreed within 0.13 meV per atom in nine of ten, but about one magnetic run in fifty ended in another state."}, "notes": ["The moments are spins alone, and a site's is that within a sphere whose radius is about 0.4 of its atom's shortest bond.", "A label such as Cr1 counts that element's sites, in the structure's order.", "The values with spin–orbit coupling rest on a further run, with no atom moved and the spins started along c. All the others leave it out.", "The measured crystal that matches it was made under high pressure, and may be only metastable at normal pressure.", "In our tests on oxides, the gap in r²SCAN with a U missed measured ones by 0.5 eV on average, and was about as often too wide as too narrow.", "With spin–orbit coupling a gap in r²SCAN+U is usually too narrow, so it needn't be nearer the real one than the gap without."], "caution": "Some of these results are doubtful; see the notes after them.", "structure": {"cell": {"a": 9.49, "b": 5.506, "c": 9.626, "beta": 108.71}, "sites": [["Bi", "8f", 0.1333, 0.2098, 0.6308], ["Cr", "4c", 0.25, 0.25, 0], ["Cr", "4e", 0, 0.2391, 0.25], ["O", "8f", 0.0861, 0.1968, 0.0863], ["O", "8f", 0.1449, 0.0238, 0.8419], ["O", "8f", 0.1543, 0.4718, 0.3668]], "relaxed_in": "r²SCAN+U (U = 1 eV on Cr)", "starting_structure": "a measured one from the Crystallography Open Database"}, "values": {"magnetic_order": "antiferromagnetic", "kind_of_order_is_decided_in_this_method": true, "net_moment_μB_per_formula_unit": 0.0, "site_moments_μB": {"Cr1": [2.41, -2.41], "Cr2": [2.42, -2.42]}, "with_spin_orbit": {"sizes_of_spin_moments_μB": {"Cr": 2.41}}, "without_it_on_the_same_k_points": {"sizes_of_spin_moments_μB": {"Cr": 2.41}}, "list_of_orders": [{"order": "the ground state's order (spins opposed in half of the Cr1–Cr2 pairs at 3.88 Å, all at 3.97 Å, all of the Cr2–Cr2 pairs at 5.49 Å and none at 5.51 Å)", "energy_meV_per_magnetic_atom": -23}, {"order": "spins opposed in all of the Cr1–Cr2 pairs at 3.88 Å, all at 3.97 Å, none of the Cr2–Cr2 pairs at 5.49 Å and none at 5.51 Å", "energy_meV_per_magnetic_atom": -22}, {"order": "spins opposed in 1/4 of the Cr1–Cr2 pairs at 3.88 Å, all at 3.97 Å, half of the Cr2–Cr2 pairs at 5.49 Å and all at 5.51 Å", "energy_meV_per_magnetic_atom": -14.9}, {"order": "parallel spins", "energy_meV_per_magnetic_atom": 0}]}, "measured": ["The measured magnetic order is antiferromagnetic, in a G-type pattern, with weak ferromagnetism, down to 7 K, by neutron diffraction (quoted by McLeod et al., arXiv:0910.0290, 2009).", "The measured ordered moment of its Cr atoms is 2.55 μB, by neutron diffraction (quoted by McLeod et al., arXiv:0910.0290, 2009).", "A real order can be non-collinear, or repeat over a longer distance than any of the few arrangements that are calculated.", "An ordered moment that is measured by neutrons includes the orbital part, and in an antiferromagnet is lowered by zero-point fluctuations of the spins, while a calculated one is the spin within a sphere.", "Measured: saturation moment per atom 0.01 μB (in a saturating field, approximate weak net moment of antiferromagnet, below 120 K)."], "ground_state": {"method": "r²SCAN+U", "program": "dft", "energy_above_hull_meV_per_atom": 20}, "notes_on_the_results": {"notes": ["By their coarse meshes of k-points, the list's energies can be several meV off.", "Spins are opposed in half of the Cr1–Cr2 pairs at 3.88 Å and in all at 3.96 Å. The spins form alternating (101) layers, 2.8 Å apart. The pairs that O bridges at over 140° are Cr–O–Cr at 3.88 Å (151 to 155°), half opposed; and Cr–O–Cr at 3.96 Å (161°), all opposed.", "This is the lowest state found from 12 collinear starts. The list's distances and energies, per Cr, are from rougher runs with fewer k-points, on the structure relaxed from parallel spins. With the two compared states relaxed and with the full k-points, this state lies 25 meV per Cr below parallel spins. The list leaves out further states, from −11.3 up.", "The ground state's band edges weren't searched for again with spin–orbit coupling, so its gap with that may be too wide."]}}